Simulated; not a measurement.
{"formula": "Y2IrPdSi4", "space_group": "Amm2", "property": "relaxed structure and formation energy", "method": {"name": "r²SCAN", "program": "dft", "known_error": "On alloys and other crystals with few anions or none in our tests, it missed measured formation enthalpies by 0.05 eV per atom and volumes by 1.5% on average. Its competing phases and elements may have used any of our builds. Put on one zero, their energies agreed within 0.13 meV per atom in nine of ten, but about one magnetic run in fifty ended in another state."}, "notes": ["A learned potential took the relaxation's first steps, and DFT finished it. No distortion of lower symmetry was looked for, except any that an order of spins or orbitals brings, so the crystal may be unstable against one.", "The values with spin–orbit coupling rest on a further run, with no atom moved. All the others leave it out.", "The hull is built from a list of measured and predicted phases of these elements, in the same method. Most of those were relaxed by a learned potential and then loosely by DFT, which in a few left the potential's cell as it was.", "In our tests the cohesive energies of 22 transition metals missed by 0.4 eV per atom on average, and a compound carries its elements' errors in proportion.", "The states at the Fermi level are averaged over about 0.1 eV.", "A label such as Y1 counts that element's sites, in the structure's order.", "Our list of phases has no other structure of this formula, so none was compared."], "structure": {"cell": {"a": 4.156, "b": 4.124, "c": 16.744}, "sites": [["Y", "2a", 0, 0, 0], ["Y", "2b", 0.5, 0, 0.2092], ["Ir", "2a", 0, 0, 0.7837], ["Pd", "2b", 0.5, 0, 0.4317], ["Si", "2a", 0, 0, 0.3554], ["Si", "2a", 0, 0, 0.6443], ["Si", "2b", 0.5, 0, 0.5724], ["Si", "2b", 0.5, 0, 0.8537]], "relaxed_in": "r²SCAN", "before_relaxation": {"source": "a calculated one from the Open Quantum Materials Database", "space_group": "Amm2", "cell": {"a": 4.208, "b": 4.125, "c": 16.686}, "sites": [["Y", "2a", 0, 0, 0], ["Y", "2b", 0.5, 0, 0.2077], ["Ir", "2a", 0, 0, 0.7818], ["Pd", "2b", 0.5, 0, 0.4294], ["Si", "2a", 0, 0, 0.3542], ["Si", "2a", 0, 0, 0.6411], ["Si", "2b", 0.5, 0, 0.5711], ["Si", "2b", 0.5, 0, 0.8508]]}}, "values": {"formation_energy_eV_per_atom": -0.932, "energy_above_hull_meV_per_atom": 43, "cohesive_energy_eV_per_atom": 5.7, "band_gap_eV": 0.0, "states_at_fermi_level_per_eV_per_atom": 0.32, "unenhanced_sommerfeld_coefficient_mJ_per_K2_per_mol_of_atoms": 0.76, "density_g_per_cm3": 6.81, "volume_Å3_per_atom": 17.94, "magnetic_order": "none", "formation_energy_with_spin_orbit_eV_per_atom": -0.929, "band_gap_with_spin_orbit_eV": 0.0, "states_at_fermi_level_with_spin_orbit_per_eV_per_atom": 0.32, "dimensions_of_bonding": 3, "is_polar": true, "nearest_neighbours_Å": {"Ir–Si": 2.33, "Pd–Si": 2.36, "Y–Si": 3.08, "Y–Pd": 3.14}, "neighbours": {"Y1": "4 Pd at 3.14 Å and 10 Si (4 at 3.17, 4 at 3.18 and 2 at 3.21 Å)", "Y2": "10 Si at 3.08 to 3.21 Å and 4 Ir at 3.18 Å", "Ir": "5 Si (1 at 2.33 and 4 at 2.39 Å) and 4 Y at 3.18 Å", "Pd": "5 Si (1 at 2.36 and 4 at 2.44 Å) and 4 Y at 3.14 Å", "Si1 and Si4": "2 Ir at 2.39 Å, 2 Pd at 2.44 Å, 4 Si at 2.93 Å and 4 Y at 3.18 to 3.21 Å", "Si2": "1 Ir at 2.33 Å, 2 Si at 2.40 Å and 6 Y (4 at 3.12 and 2 at 3.18 Å)", "Si3": "1 Pd at 2.36 Å, 2 Si at 2.40 Å and 6 Y (2 at 3.08 and 4 at 3.17 Å)"}, "shortest_distances_of_other_pairs_Å": {"Ir–Pd": 3.84}, "lowest_mixture_of_other_formulas": [{"formula": "Y2Ir3Si5", "space_group": "Ibam", "share_of_atoms": 0.417, "formation_energy_eV_per_atom": -1.048, "structure_is_from": "the Materials Project"}, {"formula": "YPdSi2", "space_group": "Pnma", "share_of_atoms": 0.333, "formation_energy_eV_per_atom": -0.893, "structure_is_by_analogy": true}, {"formula": "Y2PdSi3", "space_group": "P6/mmm", "share_of_atoms": 0.25, "formation_energy_eV_per_atom": -0.963, "structure_is_from": "the Materials Project"}], "energy_above_that_mixture_meV_per_atom": 43}, "notes_on_the_results": {"notes": ["The formation energy is relative to hcp Y (ferromagnetic in r²SCAN, unlike the real metal; the moments lower that metal by about 40 meV per Y atom), fcc Ir, fcc Pd (ferromagnetic in r²SCAN, unlike the real metal; the moments lower that metal by about 10 meV per Pd atom) and diamond Si.", "No lower state came from starting with parallel spins."]}, "run_times": {"relaxation_and_ground_state": ["The learned potential PET-MAD, first guess at the structure, which DFT may not use (8 atoms): 11 s on 4 vCPUs (Intel Xeon).", "r²SCAN single point, 5 runs (8 atoms): from 11 s (280 k-points, light settings) to 22 s (576 k-points) on 4 vCPUs (AMD EPYC), summing to 88 s.", "r²SCAN relaxation, 2 runs (8 atoms): 12 s (270 k-points, 6 steps) and 17 s (576 k-points, 5 steps) on 16 vCPUs (AMD EPYC).", "r²SCAN single point with band energies (8 atoms, 320 k-points, bands at 281 k-points): 13 s on 16 vCPUs (AMD EPYC).", "r²SCAN single point with density of states (8 atoms, 189 k-points, 1,512-point k-mesh for the density of states): 11 s on 16 vCPUs (AMD EPYC).", "r²SCAN+SOC single point with density of states (8 atoms, 189 k-points, 1,512-point k-mesh for the density of states): 29 s on 16 vCPUs (AMD EPYC).", "Together these used 28 vCPU-minutes."]}}